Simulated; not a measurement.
{"formula": "ZnAs2O4", "space_group": "P2_1/c", "property": "point defect", "of": {"defect": "interstitial H"}, "method": {"name": "r²SCAN+rVV10 supercell at one k-point, searched from several starting structures in PBEsol, corrected for its size, and set against HSE06's band edges", "program": "VASP 6.6.1, with our DFT code for the band edges and the permittivity, and pydefect 0.10.1 for the correction", "known_error": "Hydrogen's levels were 0.07 eV from measured ones on average in eight semiconductors, though in wide gaps it came out deep where a shallow state is also seen; formation energies were 0.5 eV off for Schottky and Frenkel pairs, nearly all in halides, and a like calculation of neutral oxygen vacancies was 0.8 eV off."}, "notes": ["Charges from +1 to −1 were calculated, in a supercell of 112 atoms whose images lie 10.0 Å apart. There, at one mean-value k-point, away from Γ, VASP relaxed eleven defect structures with PBEsol, and then, with r²SCAN+rVV10, the best at each charge that the defect held. A relaxation stops, often at its first step in the second functional, once it is predicted to gain under 4 meV more in the first or 8 meV in the second, and that gain is counted. One that runs out of steps may have up to 50 meV left. The size correction (after Kumagai and Oba) uses a static permittivity of 6.7 to 9.8 by axis.", "Only its likeliest places were calculated, so a lower one may have been missed. Only the nearest neighbours are listed, so longer bonds may be left out. HSE06 often makes so wide a gap too narrow, by a few tenths of an eV or, in the widest, by over 2 eV, so levels may lie further from one edge or both than is given, and one just inside the true gap may be missed. The edges' error also passes into the formation energies of charged states, and of those with a shallow or localised carrier.", "The remaining notes are on the crystal's structure and ground state.", "The gap in r²SCAN+rVV10 is typically 20 to 30% too narrow, by our tests."], "caution": "Some of these results are doubtful; see the notes after them.", "values": {"host_band_gap_eV": 4.84, "stable_charges": [1, -1], "further_charges_may_be_stable": true, "transition_levels": [{"charges": "+1/-1", "above_valence_band_eV": 3.33, "below_conduction_band_eV": 1.51}], "formation_energy_with_fermi_level_at_valence_band_top_eV": {"+1": -1.42, "0": 1.98, "-1": 5.25}, "formation_energy_with_fermi_level_in_mid_gap_eV": 1.01, "growth_for_these_energies": {"favours_the_defect": "most", "chemical_potentials_from_elements_at_0_K_eV": {"H": -0.71}, "in_equilibrium_with": ["H₂ gas at 1000 K and 1 bar"]}, "capture_of_a_carrier": {"charge_before": -1, "captures": "hole", "zero_phonon_line_eV": 3.27, "relaxation_energy_eV": 1.66, "mean_phonon_energy_meV": null, "huang_rhys_factor": null, "classical_barrier_to_nonradiative_capture_eV": null, "emission_peak_if_radiative_eV": 1.6, "emission_width_at_300_K_eV": 0.77}}, "structure": {"cell": {"a": 4.531, "b": 4.989, "c": 17.469, "beta": 91.07}, "sites": [["Zn", "4e", 0.2452, 0.0122, 0.2487], ["As", "4e", 0.0094, 0.7267, 0.0906], ["As", "4e", 0.4926, 0.7175, 0.9068], ["O", "4e", 0.0093, 0.2346, 0.8091], ["O", "4e", 0.1097, 0.6204, 0.9117], ["O", "4e", 0.3915, 0.6295, 0.0836], ["O", "4e", 0.496, 0.2372, 0.6936]], "relaxed_in": "r²SCAN+rVV10", "starting_structure": "a measured one from the Crystallography Open Database"}, "ground_state": {"method": "r²SCAN+rVV10", "program": "our DFT code", "energy_above_hull_meV_per_atom": 0, "magnetic_order": "none"}, "notes_on_the_results": {"notes": ["Aligned by the mean electrostatic potential, HSE06's valence-band top lies 0.53 eV below r²SCAN+rVV10's, and its conduction-band bottom 0.38 eV above r²SCAN+rVV10's, whose gap is 3.93 eV with the supercell's settings. Unless it is said below, a deep level stays put while those edges move, so its depth changes by that edge's shift.", "The level (+1/−1) takes more than one electron at once, but there the charge 0 lies 0.06 eV higher, so near that a negative U isn't shown.", "At a charge of +1, it has 1 O at 1.03 Å. At a charge of −1, it has 1 As at 1.59 Å.", "At a charge of −1 the defect can capture a hole from the valence-band top, which frees 3.27 eV. The atoms then rearrange, by 10.6 amu^½ Å in mass-weighted distance, and give 1.66 eV to phonons, so the emission peaks at 1.60 eV. Of that relaxation, 0.19 eV is the correction for the cell's size, mostly for the ions' polarisation beyond it. The motion and its forces are only those within the cell. An atom moves by 1.5 Å or more, so that distance is too long if a like site lies nearer. By the forces that set off that motion, the phonons' mean energy is 45 meV, and so the Huang–Rhys factor is 37. That makes the band 0.64 eV wide at half its height in the cold, and 0.77 eV at 300 K. The two states' parabolas cross 0.39 eV up, which is the classical barrier to capture without light. Any error in HSE06's gap passes into these energies. This capture is at the level (0/−1), 3.27 eV above the valence-band top and 1.58 eV below the conduction-band bottom. That isn't among the levels above, since the state at a charge of 0 misses being stable by 0.06 eV where it comes nearest. In that state, with one unpaired electron and 61% of the atoms' spin on one As, it has 1 O at 0.99 Å. One pair of parabolas doesn't describe so long a move, so the phonons' energy, the Huang–Rhys factor and the barrier can't be trusted. The hole is taken from its band's edge, though by this method it first traps itself in this crystal, by 0.39 eV, which would lower the zero-phonon line by as much. In our tests in GaN, this method's emission peaks were 0.15 to 0.9 eV too low.", "H₂ is taken as no richer than at 1000 K and 1 bar, and all else is at 0 K. Steam and hydrogen's other gaseous compounds are counted only as solids at 0 K, so in a crystal that hydrogen reduces easily the true formation energy is higher. With the Fermi level less than 1.42 eV above the valence-band top its energy is below zero, so it would form until it had pushed the Fermi level back.", "The remaining notes are on the crystal's structure and ground state.", "An estimate puts this formula's other structure higher. It rests on a stored DFT result in our DFT code's r²SCAN+D4, shifted by a fit to the scale of our DFT code's r²SCAN+rVV10. Only the shift depends on a structure that a learned potential relaxed."]}, "run_times": {"this_property": ["Our DFT code, r²SCAN single point, 2 runs (28 atoms): 12 s (24 k-points) and 58 s (96 k-points) on 4 vCPUs (Intel Xeon).", "Our DFT code, r²SCAN single point with band energies, 4 runs (28 atoms): from 17 s (50 k-points, bands at 4 k-points) to 98 s (24 k-points, bands at 32 k-points) on 4 vCPUs, summing to 4.3 min.", "Our DFT code, HSE06 single point with band energies (28 atoms, 18 k-points, bands at 2 k-points): 3.2 min on 16 vCPUs (Intel Xeon Platinum 8124M).", "Our DFT code, r²SCAN DFPT Γ-point phonons, permittivity and Born charges with their ground state (28 atoms, 24 k-points, further k-points of its own for the field's response): 3.6 min on 4 vCPUs (AMD EPYC).", "pydefect, finite-size charge corrections, 12 runs: 2 to 5 s each on 4 vCPUs, summing to 38 s.", "Its runs, timed or not, include those on the perfect crystal, and any on an element, but not those behind its hull of competing phases."]}}